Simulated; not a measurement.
{"formula": "KF", "space_group": "Fm-3m", "property": "sound speeds, the Debye temperature, and rough estimates of the thermal conductivity", "method": {"name": "Christoffel's equation for sound, starting from the crystal as relaxed in RPBE", "program": "dft", "run_in": "RPBE", "by_quantity": ["Debye temperature, longitudinal speed of sound, transverse speed of sound: RPBE, from the elastic constants"], "in_general": "The elastic constants, from strained cells in the ground state's own method, give the speeds and the Debye temperature. Cahill's model gives the conductivity of a glass, and Slack's formula a rough one for the crystal, with no scattering calculated and the anharmonicity guessed from Poisson's ratio. In our test on 51 measured crystals, with r²SCAN's elastic constants, Slack's was typically off by a factor of 2.6, either way. The ground state's own program gives the stresses. Our own scripts fit the elastic constants to them, and apply the published formulas."}, "structure": {"cell": {"a": 5.583}, "sites": [["K", "4a", 0, 0, 0], ["F", "4b", 0.5, 0.5, 0.5]], "relaxed_in": "RPBE", "starting_structure": "a measured one from the Crystallography Open Database"}, "values": {"longitudinal_sound_speed_of_a_polycrystal_in_km/s": 4.33, "shear_sound_speed_of_a_polycrystal_in_km/s": 2.52, "Debye_mean_of_the_sound_speeds_in_km/s": 2.79, "highest_sound_speed_in_any_direction_in_km/s": 4.42, "lowest_sound_speed_in_any_direction_in_km/s": 2.44, "acoustic_impedance_of_a_polycrystal_in_MRayl": 9.6, "Debye_temperature_from_the_elastic_constants_in_K": 298, "least_lattice_thermal_conductivity_at_300_K_by_Cahill's_model_in_W/(m_K)": 0.63, "lattice_thermal_conductivity_at_300_K_by_Slack's_formula_in_W/(m_K)": 6.6}, "notes_on_the_results": {"notes": ["Sound, from the elastic constants by the DFT code's RPBE: in a polycrystal 4.33 km/s lengthwise and 2.52 in shear, from a bulk modulus of 22.9 GPa, a shear modulus of 14.0 GPa and a density of 2.22 g/cm³. Its acoustic impedance is 9.6 MRayl.", "The three waves' speeds in km/s are 4.42, 2.44 and 2.44 along a. Over all directions they range from 2.44 to 4.42.", "Debye temperature: 298 K, from a mean speed of 2.79 km/s, which is over the single crystal's directions and weights the slowest waves most.", "Cahill's model gives 0.63 W/(m K) at 300 K for the conductivity that its lattice would have as a glass, which is roughly the least that it could have.", "Slack's formula gives 6.6 W/(m K) at 300 K, for 2 atoms in the primitive cell and a Grüneisen parameter of 1.48, which is only guessed from Poisson's ratio, 0.25. No scattering of phonons was calculated."]}, "run_times": {"this_calculation": ["RPBE relaxation in a fixed cell for the elastic constants, 2 runs (2 atoms, 432 k-points, 1 step): 1 s each on 4 vCPUs (Intel Xeon)."]}}